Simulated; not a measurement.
{"formula": "LaAuGa6", "space_group": "P4/mmm", "property": "relaxed structure and formation energy", "method": {"name": "r²SCAN", "program": "dft", "known_error": "On alloys and other crystals with few anions or none in our tests, it missed measured formation enthalpies by 0.05 eV per atom and volumes by 1.5% on average. Its competing phases and elements may have used any of our builds. Put on one zero, their energies agreed within 0.13 meV per atom in nine of ten, but about one magnetic run in fifty ended in another state."}, "notes": ["A learned potential took the relaxation's first steps, and DFT finished it. No distortion of lower symmetry was looked for, except any that an order of spins or orbitals brings, so the crystal may be unstable against one.", "The values with spin–orbit coupling rest on a further run, with no atom moved. All the others leave it out.", "The hull is built from a list of measured and predicted phases of these elements, in the same method. Most of those were relaxed by a learned potential and then loosely by DFT, which in a few left the potential's cell as it was.", "In our tests the cohesive energies of 22 transition metals missed by 0.4 eV per atom on average, and a compound carries its elements' errors in proportion.", "The states at the Fermi level are averaged over about 0.1 eV.", "A label such as Ga1 counts that element's sites, in the structure's order.", "The formation energy is relative to double hcp La, fcc Au and α-Ga.", "Our list of phases has no other structure of this formula, so none was compared."], "values": {"formation_energy_eV_per_atom": -0.474, "energy_above_hull_meV_per_atom": 0, "cohesive_energy_eV_per_atom": 3.52, "band_gap_eV": 0.0, "states_at_fermi_level_per_eV_per_atom": 0.22, "unenhanced_sommerfeld_coefficient_mJ_per_K2_per_mol_of_atoms": 0.51, "density_g_per_cm3": 7.95, "volume_Å3_per_atom": 19.69, "magnetic_order": "none", "formation_energy_with_spin_orbit_eV_per_atom": -0.484, "band_gap_with_spin_orbit_eV": 0.0, "states_at_fermi_level_with_spin_orbit_per_eV_per_atom": 0.22, "dimensions_of_bonding": 3, "is_polar": false, "nearest_neighbours_Å": {"Ga–Ga": 2.43, "Au–Ga": 2.64, "La–Ga": 3.37}, "neighbours": {"La": "16 Ga (8 at 3.37 and 8 at 3.42 Å)", "Au": "8 Ga at 2.64 Å [cube]", "Ga1": "5 Ga (1 at 2.43 and 4 at 2.60 Å) and 4 La at 3.42 Å", "Ga2": "7 Ga (2 at 2.60, 1 at 2.73 and 4 at 3.19 Å), 2 Au at 2.64 Å and 2 La at 3.37 Å"}, "shortest_distances_of_other_pairs_Å": {"La–Au": 3.86}, "lowest_mixture_of_other_formulas": [{"formula": "La2AuGa10", "space_group": "I4/mmm", "share_of_atoms": 0.812, "formation_energy_eV_per_atom": -0.511, "structure_is_by_analogy": true}, {"formula": "AuGa2", "space_group": "Fm-3m", "share_of_atoms": 0.188, "formation_energy_eV_per_atom": -0.225, "structure_is_from": "the Materials Project"}], "energy_above_that_mixture_meV_per_atom": -17}, "structure": {"cell": {"a": 4.515, "c": 7.726}, "sites": [["La", "1a", 0, 0, 0], ["Au", "1b", 0, 0, 0.5], ["Ga", "2h", 0.5, 0.5, 0.1574], ["Ga", "4i", 0, 0.5, 0.3232]], "relaxed_in": "r²SCAN", "before_relaxation": {"source": "a calculated one from the Alexandria database", "space_group": "P4/mmm", "cell": {"a": 4.533, "c": 7.876}, "sites": [["La", "1a", 0, 0, 0], ["Au", "1b", 0, 0, 0.5], ["Ga", "2h", 0.5, 0.5, 0.1552], ["Ga", "4i", 0, 0.5, 0.3223]]}}, "notes_on_the_results": {"notes": ["The relaxed crystal is itself among the listed phases, one from Alexandria.", "No moments survive from a start with parallel spins.", "Its electrons could fill whole bands, but these overlap the next by at least 1.55 eV."]}, "run_times": {"relaxation_and_ground_state": ["The learned potential PET-MAD, first guess at the structure, which DFT may not use (8 atoms): 10 s on 4 vCPUs (AMD EPYC).", "r²SCAN single point, 4 runs (8 atoms): from 6 s (192 k-points, light settings) to 12 s (576 k-points) on 4 vCPUs (AMD EPYC), summing to 35 s.", "r²SCAN relaxation (8 atoms, 294 k-points, 5 steps): 13 s on 4 vCPUs (AMD EPYC).", "r²SCAN relaxation (8 atoms, 576 k-points, 4 steps): 10 s on 16 vCPUs (AMD EPYC).", "r²SCAN single point with band energies (8 atoms, 294 k-points, bands at 148 k-points): 15 s on 4 vCPUs (AMD EPYC).", "r²SCAN single point with density of states (8 atoms, 128 k-points, 1,024-point k-mesh for the density of states): 14 s on 4 vCPUs (AMD EPYC).", "r²SCAN+SOC single point with density of states (8 atoms, 128 k-points, 1,024-point k-mesh for the density of states): 18 s on 16 vCPUs (AMD EPYC).", "Together these used 13 vCPU-minutes."]}}